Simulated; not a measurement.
{"formula": "Ca2LaTaO6", "space_group": "Pc", "property": "dielectric response", "method": {"name": "r²SCAN perturbation theory, at 0 K", "program": "dft", "known_error": "In our tests against measurements, in r²SCAN, electronic permittivities under 5, in transition metals' compounds, were typically 10% off (4 crystals), and static ones from 20 to 40 were 16% off (20, mostly measured at room temperature)."}, "notes": ["The indices and the reflectance, at normal incidence, hold well below the gap and above the vibrations, and the polarisability is by Clausius and Mossotti's relation. A single permittivity is a mean over directions, and the single index and the reflectance follow from the mean electronic permittivity. The principal indices are listed lowest first, and the birefringence is their spread.", "Tensors have x along a and y in the plane of a and b, and a Born tensor is that of the atom at its site's listed position, with a row for each direction of the field. An element's sites are numbered in the structure's order.", "The listed frequencies are harmonic, at Γ and transverse, with each degenerate set given once. Stability away from Γ wasn't calculated.", "The static permittivity is for a cell that keeps its shape, so it leaves out any part from a piezoelectric strain.", "The values leave out spin–orbit coupling.", "The remaining notes are on the crystal's structure and ground state.", "In a wide-gap oxide of Ti, V, Nb, Ta, Mo or W, the gap in r²SCAN is typically 0 to 15% below the measured edge of absorption, by our tests."], "values": {"static_permittivity": 28.3, "electronic_permittivity": 4.11, "ionic_permittivity": 24.2, "refractive_index": 2.03, "principal_refractive_indices": [2.003, 2.032, 2.044], "birefringence": 0.041, "reflectance_below_the_gap": 0.115, "electronic_polarisability_Å3_per_formula_unit": 16.6, "static_permittivity_tensor": [[25.9, 0, -4.7], [0, 22.2, 0], [-4.7, 0, 36.8]], "electronic_permittivity_tensor": [[4.16, 0, 0.05], [0, 4.13, 0], [0.05, 0, 4.03]], "born_charges_e": [{"site": "Ca1", "mean": 2.45, "tensor": [[2.53, 0.14, 0.12], [0.06, 2.49, 0.05], [-0.05, 0.17, 2.32]]}, {"site": "Ca2", "mean": 2.69, "tensor": [[2.64, 0.2, -0.23], [-0.05, 2.8, 0.09], [0.13, 0.15, 2.63]]}, {"site": "La", "mean": 4.13, "tensor": [[4.32, 0.25, 0.24], [0.34, 4.19, 0], [-0.09, 0.34, 3.89]]}, {"site": "Ta", "mean": 6.2, "tensor": [[6.33, 0.16, -0.01], [0.41, 6.12, -0.17], [0.36, 0.03, 6.15]]}, {"site": "O1", "mean": -2.62, "tensor": [[-3.24, 0.62, -0.58], [0.64, -2.52, -0.04], [-0.66, -0.12, -2.09]]}, {"site": "O2", "mean": -2.51, "tensor": [[-3.07, 0.71, -0.09], [0.67, -2.43, 0.33], [-0.12, 0.25, -2.02]]}, {"site": "O3", "mean": -2.66, "tensor": [[-2.28, 0.61, -0.13], [0.71, -3.58, 0.9], [-0.15, 0.92, -2.13]]}, {"site": "O4", "mean": -2.55, "tensor": [[-2.01, 0.17, 0.46], [0.19, -2.25, 0.41], [0.47, 0.41, -3.38]]}, {"site": "O5", "mean": -2.63, "tensor": [[-2.79, 0.24, 0.7], [0.22, -1.76, 0.25], [0.62, 0.24, -3.33]]}, {"site": "O6", "mean": -2.51, "tensor": [[-2.43, 0.69, -0.49], [0.66, -3.06, 0.32], [-0.5, 0.33, -2.05]]}], "infrared_active_frequencies_cm-1": [71, 82, 90, 103, 114, 121, 127, 131, 138, 140, 151, 154, 165, 171, 190, 193, 202, 217, 230, 232, 238, 239, 245, 248, 260, 267, 278, 279, 287, 289, 298, 301, 327, 329, 332, 353, 374, 377, 400, 423, 429, 430, 436, 445, 484, 495, 499, 510, 524, 540, 544, 554, 567, 573, 633, 753, 754], "permittivity_that_each_adds": [0.2, 3.25, 4.37, 0.0, 0.2, 0.17, 0.02, 0.0, 0.79, 0.02, 2.68, 1.38, 0.07, 0.19, 0.84, 0.18, 0.04, 0.17, 1.06, 0.24, 1.02, 0.0, 0.8, 0.16, 0.06, 0.33, 0.01, 0.05, 0.69, 0.39, 0.15, 0.05, 1.14, 0.53, 1.17, 0.37, 0.02, 0.19, 0.0, 0.04, 0.01, 0.01, 0.02, 0.01, 0.0, 0.21, 0.34, 0.17, 0.11, 0.02, 0.24, 0.01, 0.02, 0.01, 0.0, 0.0, 0.0], "other_optical_frequencies_cm-1": [], "highest_polar_longitudinal_frequency_cm-1": 755}, "measured": ["Measured on Ca2LaTaO6 (P21/c): static permittivity 23 (ceramic, at microwave frequency).", "Measured on Ca(La0.5Ta0.5)O3 (alloy, perovskite, P21/c): static permittivity 23 (ceramic, microwave frequency)."], "structure": {"cell": {"a": 5.661, "b": 5.901, "c": 9.926, "beta": 124.64}, "sites": [["Ca", "2a", 0, 0.1954, 0], ["Ca", "2a", 0.2287, 0.2478, 0.7458], ["La", "2a", 0.4611, 0.3029, 0.4909], ["Ta", "2a", 0.7268, 0.2476, 0.2435], ["O", "2a", 0.0669, 0.068, 0.2984], ["O", "2a", 0.3899, 0.4278, 0.1931], ["O", "2a", 0.4829, 0.0307, 0.6759], ["O", "2a", 0.6167, 0.2979, 0.0162], ["O", "2a", 0.8459, 0.1951, 0.4742], ["O", "2a", 0.9691, 0.4708, 0.8132]], "relaxed_in": "r²SCAN", "starting_structure": "a calculated one from the Materials Project"}, "ground_state": {"method": "r²SCAN", "program": "dft", "energy_above_hull_meV_per_atom": 0, "magnetic_order": "none"}, "notes_on_the_results": {"notes": ["Of the 24.2 that the ions add to the mean permittivity, 4.37 comes from the vibration at 90 cm⁻¹ (kinetic energy 56% La, 25% O and 17% Ca), 3.25 from that at 82 cm⁻¹ (37% Ta, 31% O, 17% La and 15% Ca) and 2.68 from that at 151 cm⁻¹ (40% O, 33% La, 14% Ca and 14% Ta). The lowest vibration that adds 0.1 or more is at 71 cm⁻¹ (44% Ta, 35% La and 17% O), and adds 0.20. The polar vibrations' mean frequency, weighted by what each adds and taken over inverse squares, is 128 cm⁻¹.", "The lowest optical vibration's kinetic energy is 44% Ta, 35% La and 17% O, and the highest one's 100% O."]}, "run_times": {"this_property": ["r²SCAN DFPT Γ-point phonons, permittivity and Born charges with their ground state (20 atoms, 36 k-points, further k-points of its own for the field's response): 2.3 min on 4 vCPUs (AMD EPYC 9R45)."]}}